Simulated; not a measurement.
{"material": "amorphous SiO₂/largely crystalline HfO₂ with an oxide layer of Cs", "family": "dipole layers between amorphous silica and largely crystalline hafnia", "design": {"dopant": "Cs", "codopant": null, "share": 50}, "added_cations_1e14_per_cm2": {"Cs": 7.26}, "method": "Learned potentials made this structure. NEP89 quenched the two films, and PET-MAD relaxed them, and then, with every mass set to 25 u, melted the middle of the stack at 5000 K, held it at 3200 K for 4.5 ps, cooled it to 1400 K in 9 ps and then to 100 K, and relaxed it. r²SCAN at 500 eV (PAW, Γ point, dipole correction) then relaxed it for up to 12 steps, towards 0.12 eV/Å. Atoms tagged 0 stayed where the potentials put them, and those tagged 2 moved as one body. The undoped stacks' and crystalline oxides' values were calculated beforehand in the DFT code, with the same PAW files. A threshold shift is the vacuum step of a blank, which is the same stack with a layer of HfO₂, less this stack's.", "check_against_measurements": "This method missed its check: for six elements, differences between mean shifts were 0.32 V off, where 0.25 was allowed and predicting no change gives 0.44. That supports a large change's direction, and not its size. The other quantities are unchecked. No measured shift was compared for Cs.", "limits": "There is no silicon channel, gate metal or fixed charge, and the layer was put at the interface by hand. The potentials have no explicit long-range electrostatics. PET-MAD's energies favour large dipoles more than r²SCAN's do, so it probably exaggerates differences between layers. The slab's free faces can set its gap. The melt's height is fixed by an assumed volume for each oxide, which the added thickness mostly repeats.", "note": "This is one small glass. Its step scatters from glass to glass by 0.6 to 1.2 V, depending on the layer, so only the mean of many is a prediction. A state's shares are as the DFT code divides it among the atoms, and another division would give other shares.", "zero_of_the_shifts": "The blank only adds HfO₂ to HfO₂, which should shift nothing, yet its vacuum step lies 0.26 ± 0.05 V from that of the stack with no layer, for an unknown cause. So the zero of these shifts is unsure by about that much, and those from the blank were mostly more negative than the measured ones.", "threshold_shift_of_all_cells_V": {"mean": -2.41, "standard_error": 0.131, "cells": 118, "mean_from_the_stack_with_no_layer": -2.133}, "r2SCAN": {"vacuum_step_hafnia_less_silica_eV": 2.071, "slab_gap_eV": 1.668, "highest_filled_state_shares": {"Si": 0.0, "O": 0.92, "Hf": 0.04, "Cs": 0.03}, "lowest_empty_state_shares": {"Si": 0.23, "O": 0.63, "Hf": 0.0, "Cs": 0.14}, "threshold_shift_V": -3.855, "largest_force_left_eV_per_angstrom": 0.652, "dopants": {"Cs": {"effective_coordination_number": 4.25, "oxygen_bond_angstrom": 3.007, "share_of_its_oxygens_on_Si": 0.42, "share_of_its_oxygens_on_Hf": 0.58}}, "Si_O_Si_bridges": 47, "oxygens_on_one_Si": 2, "O_O_bonds": 0}, "structure_from_the_learned_potentials": {"cell_angstrom": [10.5, 10.5, 31.0], "elements": "Si Si Si O O Si O Si O O O O O Si O Si O Si O O O Si O O Si O O O O O Si Si Si O Si Si O Si O O O O Si O Si O O O O O Si Si O O O Si Si O O O Si O O Si O O O O O O O O O O Hf O Hf Hf Hf O O Hf O O O O O O Hf Hf O Hf Hf O O Hf Hf O O Hf Hf Hf O O O Hf O Hf O Hf Hf O O O O O Hf O O Hf O O O O O O O O O O Hf O O O O O Hf O O Hf O O O Hf Cs Cs Cs Cs O O Cs Cs Cs O Cs O", "tags": "011111111000010101011101111100100011001111100111110000000001000010010111211122221121122112212122121221212111221211121122111121211211222121222221111111111111", "positions_angstrom": [[6.223, 4.49, 6.777], [6.081, 4.347, 9.861], [8.417, 2.56, 10.663], [3.961, 2.576, 12.669], [8.964, 7.253, 13.269], [1.47, 5.528, 10.964], [1.076, 4.835, 9.565], [0.061, 7.25, 12.854], [0.264, 5.823, 11.992], [4.187, 0.811, 6.126], [7.568, 8.087, 6.228], [6.368, 3.982, 8.305], [7.666, 4.291, 6.029], [3.946, 8.856, 11.957], [9.73, 7.758, 7.709], [4.745, 1.195, 12.268], [4.166, 2.169, 8.32], [7.489, 0.478, 12.34], [9.373, 4.705, 7.963], [8.636, 1.628, 12.02], [4.248, 10.244, 12.818], [4.902, 6.624, 13.721], [4.89, 8.663, 6.581], [0.976, 7.403, 14.093], [7.661, 8.016, 12.741], [6.075, 5.908, 10.217], [7.536, 7.828, 11.136], [6.236, 1.359, 12.901], [3.679, 10.112, 8.42], [10.27, 10.38, 7.437], [7.508, 0.177, 9.401], [9.988, 9.17, 8.451], [6.169, 7.696, 7.037], [6.127, 0.39, 8.602], [6.248, 7.506, 10.205], [4.033, 4.093, 11.964], [9.416, 6.224, 5.68], [9.2, 7.764, 6.174], [9.754, 3.392, 10.37], [2.491, 4.542, 11.77], [3.822, 7.667, 13.026], [0.197, 8.373, 11.582], [1.428, 8.399, 10.518], [8.571, 9.499, 9.128], [10.389, 3.931, 8.976], [5.022, 8.379, 10.838], [8.308, 1.585, 9.38], [7.175, 3.56, 10.794], [2.119, 6.93, 10.451], [6.99, 10.452, 10.912], [9.216, 4.729, 6.333], [3.746, 9.859, 6.8], [6.428, 7.874, 8.66], [5.076, 3.48, 6.171], [2.205, 9.547, 6.259], [0.645, 10.102, 6.104], [0.906, 2.618, 6.434], [0.977, 9.071, 9.071], [0.717, 1.18, 5.632], [4.665, 3.855, 10.494], [3.995, 2.358, 6.7], [5.842, 6.102, 6.739], [2.51, 2.918, 6.308], [4.596, 0.791, 9.083], [4.492, 1.036, 10.663], [0.59, 2.769, 8.054], [10.373, 3.712, 5.757], [2.599, 9.314, 11.17], [10.183, 8.895, 5.408], [6.381, 7.327, 13.442], [7.822, 9.628, 13.162], [4.822, 5.176, 12.86], [9.764, 4.639, 23.769], [7.862, 4.354, 17.796], [8.03, 4.462, 19.697], [2.735, 5.916, 19.911], [1.014, 0.504, 24.062], [6.263, 8.412, 25.159], [2.759, 3.165, 25.162], [6.263, 9.886, 23.77], [4.517, 3.373, 21.902], [9.798, 2.037, 21.368], [6.263, 1.913, 23.577], [1.109, 0.722, 21.91], [3.142, 8.813, 20.451], [4.511, 1.869, 25.534], [1.013, 1.874, 25.535], [4.551, 0.766, 21.852], [6.28, 2.115, 21.422], [9.763, 3.167, 25.162], [2.764, 9.889, 23.776], [9.629, 7.162, 21.314], [6.26, 3.164, 25.161], [1.069, 4.331, 17.79], [1.013, 7.122, 25.535], [9.766, 8.416, 25.164], [4.587, 10.121, 19.867], [2.764, 1.916, 23.576], [7.996, 0.737, 22.001], [4.513, 0.502, 24.061], [4.511, 5.75, 24.055], [7.944, 9.813, 20.502], [6.266, 7.162, 23.572], [4.502, 6.248, 21.892], [8.009, 1.869, 25.533], [1.233, 9.997, 20.0], [9.74, 0.396, 20.084], [2.787, 2.116, 21.421], [8.014, 7.119, 25.528], [1.012, 5.755, 24.059], [6.44, 7.154, 21.495], [1.009, 4.316, 25.588], [6.045, 8.72, 20.329], [3.023, 3.437, 19.785], [0.928, 5.98, 21.956], [4.512, 4.31, 25.583], [1.024, 4.464, 19.686], [8.024, 3.171, 21.429], [9.769, 1.918, 23.578], [2.764, 8.414, 25.162], [4.684, 6.357, 15.236], [8.014, 5.9, 21.899], [6.008, 3.399, 19.81], [9.767, 3.166, 19.648], [8.011, 4.311, 25.584], [8.043, 8.477, 21.998], [9.766, 9.888, 23.775], [9.782, 5.716, 19.851], [1.041, 3.191, 21.424], [6.262, 4.636, 23.77], [2.504, 7.181, 21.423], [8.844, 8.226, 19.655], [4.514, 7.117, 25.528], [2.762, 7.166, 23.575], [9.774, 7.168, 23.576], [2.812, 0.833, 19.823], [8.012, 5.751, 24.057], [0.776, 8.346, 21.101], [2.76, 4.638, 23.773], [8.013, 0.5, 24.062], [4.515, 9.559, 25.586], [8.012, 9.56, 25.587], [1.015, 9.564, 25.592], [4.509, 4.682, 20.409], [6.242, 7.537, 17.571], [1.384, 1.468, 11.018], [2.134, 4.92, 15.377], [9.897, 1.719, 17.356], [6.454, 0.72, 19.905], [1.017, 9.662, 18.147], [2.787, 9.191, 16.007], [7.599, 4.624, 15.163], [10.211, 7.241, 17.398], [6.255, 5.882, 19.928], [4.718, 2.285, 17.524], [4.664, 9.971, 17.974]]}, "structure_after_r2SCAN": {"cell_angstrom": [10.5, 10.5, 31.0], "elements": "Si Si Si O O Si O Si O O O O O Si O Si O Si O O O Si O O Si O O O O O Si Si Si O Si Si O Si O O O O Si O Si O O O O O Si Si O O O Si Si O O O Si O O Si O O O O O O O O O O Hf O Hf Hf Hf O O Hf O O O O O O Hf Hf O Hf Hf O O Hf Hf O O Hf Hf Hf O O O Hf O Hf O Hf Hf O O O O O Hf O O Hf O O O O O O O O O O Hf O O O O O Hf O O Hf O O O Hf Cs Cs Cs Cs O O Cs Cs Cs O Cs O", "tags": "011111111000010101011101111100100011001111100111110000000001000010010111211122221121122112212122121221212111221211121122111121211211222121222221111111111111", "positions_angstrom": [[6.223, 4.49, 6.777], [6.125, 4.323, 9.886], [8.505, 2.524, 10.663], [3.832, 2.524, 12.656], [8.921, 7.283, 13.23], [1.451, 5.585, 10.959], [0.948, 4.997, 9.538], [0.017, 7.392, 12.814], [0.335, 5.901, 12.095], [4.187, 0.811, 6.126], [7.568, 8.087, 6.228], [6.368, 3.982, 8.305], [7.666, 4.291, 6.029], [3.888, 8.825, 11.97], [9.73, 7.758, 7.709], [4.653, 1.165, 12.244], [4.166, 2.169, 8.32], [7.396, 0.459, 12.317], [9.373, 4.705, 7.963], [8.597, 1.571, 12.029], [4.247, 10.2, 12.824], [4.826, 6.552, 13.7], [4.89, 8.663, 6.581], [0.929, 7.86, 13.988], [7.579, 8.0, 12.744], [6.023, 5.895, 10.174], [7.471, 7.814, 11.134], [6.164, 1.377, 12.824], [3.679, 10.112, 8.42], [10.27, 10.38, 7.437], [7.502, 0.171, 9.398], [9.988, 9.17, 8.451], [6.169, 7.696, 7.037], [6.127, 0.39, 8.602], [6.188, 7.494, 10.209], [3.988, 4.032, 11.932], [9.416, 6.224, 5.68], [9.2, 7.764, 6.174], [9.895, 3.258, 10.384], [2.484, 4.535, 11.638], [3.762, 7.576, 12.96], [0.074, 8.427, 11.471], [1.399, 8.465, 10.531], [8.571, 9.499, 9.128], [10.389, 3.931, 8.976], [4.942, 8.359, 10.801], [8.289, 1.578, 9.375], [7.324, 3.614, 10.743], [2.096, 6.995, 10.466], [6.965, 10.408, 10.887], [9.216, 4.729, 6.333], [3.746, 9.859, 6.8], [6.428, 7.874, 8.66], [5.076, 3.48, 6.171], [2.205, 9.547, 6.259], [0.645, 10.102, 6.104], [0.906, 2.618, 6.434], [0.977, 9.071, 9.071], [0.717, 1.18, 5.632], [4.755, 3.746, 10.526], [3.995, 2.358, 6.7], [5.842, 6.102, 6.739], [2.51, 2.918, 6.308], [4.596, 0.791, 9.083], [4.499, 1.001, 10.65], [0.59, 2.769, 8.054], [10.373, 3.712, 5.757], [2.535, 9.362, 11.244], [10.183, 8.895, 5.408], [6.3, 7.303, 13.413], [7.732, 9.627, 13.165], [4.788, 5.125, 12.798], [9.013, 5.468, 23.484], [7.105, 5.39, 17.679], [7.301, 5.378, 19.631], [2.003, 6.836, 19.606], [0.264, 1.333, 23.777], [5.513, 9.241, 24.874], [2.009, 3.994, 24.876], [5.513, 10.715, 23.485], [3.757, 4.214, 21.631], [9.061, 2.882, 21.13], [5.512, 2.742, 23.292], [0.357, 1.575, 21.601], [2.388, 9.632, 20.0], [3.761, 2.698, 25.249], [0.262, 2.703, 25.249], [3.812, 1.597, 21.524], [5.543, 2.965, 21.185], [9.012, 3.996, 24.877], [2.014, 10.718, 23.491], [8.894, 8.082, 21.058], [5.509, 3.993, 24.876], [0.239, 5.4, 17.632], [0.263, 7.951, 25.25], [9.016, 9.246, 24.878], [3.832, 11.023, 19.563], [2.013, 2.745, 23.291], [7.25, 1.579, 21.704], [3.762, 1.331, 23.776], [3.76, 6.579, 23.77], [7.181, 10.692, 20.208], [5.516, 7.991, 23.287], [3.735, 7.112, 21.605], [7.258, 2.698, 25.248], [0.467, 10.856, 19.748], [8.993, 1.307, 19.785], [2.053, 2.968, 21.137], [7.263, 7.948, 25.243], [0.262, 6.584, 23.774], [5.659, 8.039, 21.22], [0.258, 5.145, 25.303], [5.281, 9.62, 20.067], [2.291, 4.32, 19.496], [0.222, 6.808, 21.588], [3.761, 5.139, 25.298], [0.282, 5.43, 19.595], [7.29, 4.026, 21.252], [9.018, 2.747, 23.293], [2.013, 9.243, 24.876], [4.61, 6.259, 15.198], [7.252, 6.758, 21.54], [5.331, 4.312, 19.633], [9.016, 4.094, 19.463], [7.261, 5.14, 25.299], [7.295, 9.328, 21.686], [9.015, 10.718, 23.49], [9.04, 6.652, 19.615], [0.318, 4.056, 21.181], [5.512, 5.465, 23.484], [1.786, 8.073, 21.151], [8.138, 9.157, 19.337], [3.764, 7.946, 25.243], [2.011, 7.995, 23.29], [9.023, 7.997, 23.29], [2.038, 1.69, 19.53], [7.261, 6.58, 23.772], [0.06, 9.245, 20.916], [2.009, 5.467, 23.488], [7.262, 1.329, 23.776], [3.765, 10.388, 25.301], [7.261, 10.39, 25.302], [0.265, 10.393, 25.306], [3.758, 5.538, 20.158], [5.838, 8.35, 17.381], [0.713, 0.955, 14.135], [1.853, 5.235, 15.565], [9.508, 2.624, 17.296], [5.721, 1.633, 19.586], [0.225, 10.511, 17.874], [2.289, 8.68, 17.034], [7.624, 5.049, 15.21], [9.305, 7.87, 17.126], [5.455, 6.804, 19.645], [4.908, 3.118, 17.196], [4.02, 10.869, 17.657]]}, "run_times": ["melt and quench of 2 cells with the learned potential PET-MAD, 64 runs (156 atoms): 2,062 to 5,764 s each on 4 vCPUs (AMD EPYC, Intel Xeon).", "r²SCAN relaxation, 125 runs (156 atoms): 145 to 1,074 s each on 16 vCPUs (AMD EPYC, Intel Xeon).", "HSE06 single point, 4 runs (156 atoms): 440 to 993 s each on 16 vCPUs (AMD EPYC, Intel Xeon)."]}